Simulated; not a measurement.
{"formula": "LiTl2ScBr6", "space_group": "P2_1/c", "property": "relaxed structure and formation energy", "method": {"name": "r²SCAN+rVV10", "program": "our DFT code"}, "notes": ["A learned potential took the relaxation's first steps, and DFT finished it. No distortion of lower symmetry was looked for, except any that an order of spins or orbitals brings, so the crystal may be unstable against one.", "The values with spin–orbit coupling rest on a further run, with no atom moved. All the others leave it out. In our tests on six compounds, our DFT code and VASP differed by 0.01 eV per atom on average in the coupling's effect on the formation energy.", "The hull is built from a list of measured and predicted phases of these elements, in the same method. Most of those were relaxed by a learned potential and then loosely by DFT, which in a few left the potential's cell as it was.", "In our tests the cohesive energies of 22 transition metals missed by 0.4 eV per atom on average, and a compound carries its elements' errors in proportion.", "Without spin–orbit coupling, which lowers free atoms of Tl, Pb, Bi and Po, the cohesive energy is too high.", "A label such as Br1 counts that element's sites, in the structure's order.", "The formation energy is relative to bcc Li, hcp Tl, hcp Sc (ferromagnetic in r²SCAN+rVV10, unlike the real metal; the moments lower that metal by about 40 meV per Sc atom) and solid Br₂.", "Our list of phases has no other structure of this formula, so none was compared.", "The gap of a halide in r²SCAN+rVV10 is typically 25 to 35% too narrow, by our tests."], "structure": {"cell": {"a": 7.307, "b": 7.48, "c": 12.793, "beta": 124.54}, "sites": [["Li", "2a", 0, 0, 0], ["Tl", "4e", 0.2327, 0.0585, 0.7489], ["Sc", "2d", 0.5, 0, 0.5], ["Br", "4e", 0.1737, 0.2019, 0.4664], ["Br", "4e", 0.2688, 0.7088, 0.4689], ["Br", "4e", 0.3201, 0.0031, 0.2534]], "relaxed_in": "r²SCAN+rVV10", "before_relaxation": {"source": "a calculated one from the Alexandria database", "space_group": "P2_1/c", "cell": {"a": 7.48, "b": 7.681, "c": 12.995, "beta": 124.97}, "sites": [["Li", "2a", 0, 0, 0], ["Tl", "4e", 0.2334, 0.0617, 0.7488], ["Sc", "2d", 0.5, 0, 0.5], ["Br", "4e", 0.1773, 0.2016, 0.4639], ["Br", "4e", 0.2656, 0.7153, 0.4654], ["Br", "4e", 0.3255, 0.0079, 0.2544]]}}, "values": {"formation_energy_eV_per_atom": -1.524, "energy_above_hull_meV_per_atom": 2, "cohesive_energy_eV_per_atom": 3.47, "band_gap_eV": 3.03, "gap_is_direct": false, "least_direct_gap_eV": 3.12, "density_g_per_cm3": 5.42, "volume_Å3_per_atom": 28.8, "magnetic_order": "none", "formation_energy_with_spin_orbit_eV_per_atom": -1.485, "band_gap_with_spin_orbit_eV": 2.97, "least_direct_gap_with_spin_orbit_eV": 3.07, "dimensions_of_bonding": 3, "is_polar": false, "nearest_neighbours_Å": {"Sc–Br": 2.64, "Li–Br": 2.71, "Tl–Br": 3.31}, "neighbours": {"Li": "6 Br (2 at 2.71 and 4 at 2.72 Å) [LiBr₆ octahedron]", "Tl": "8 Br at 3.31 to 3.56 Å [1 more Br at 4.05 Å]", "Sc": "6 Br at 2.64 Å [ScBr₆ octahedron]", "Br1": "1 Sc at 2.64 Å, 1 Li at 2.72 Å and 3 Tl (1 at 3.31, 1 at 3.54 and 1 at 3.55 Å)", "Br2": "1 Sc at 2.64 Å, 1 Li at 2.71 Å and 3 Tl (1 at 3.34 and 2 at 3.56 Å)", "Br3": "1 Sc at 2.64 Å, 1 Li at 2.72 Å and 2 Tl at 3.32 and 3.34 Å"}, "lowest_mixture_of_other_formulas": [{"formula": "Tl3ScBr6", "space_group": "P4_2/m", "share_of_atoms": 0.667, "formation_energy_eV_per_atom": -1.377, "structure_is_by_analogy": true}, {"formula": "LiBr", "space_group": "Fm-3m", "share_of_atoms": 0.2, "formation_energy_eV_per_atom": -1.736, "structure_is_from": "the Materials Project"}, {"formula": "ScBr3", "space_group": "R-3", "share_of_atoms": 0.133, "formation_energy_eV_per_atom": -1.954, "structure_is_by_analogy": true}], "energy_above_that_mixture_meV_per_atom": 2}, "notes_on_the_results": {"notes": ["Through its 6 Br, Li shares faces with 2 Tl, edges with 4 Tl, and corners with 2 Tl and 6 Sc. Through its 8 Br, Tl shares faces with 1 Li and 1 Sc, edges with 2 Li, 4 Tl and 2 Sc, and corners with 1 Li, 6 Tl and 1 Sc. Through its 6 Br, Sc shares faces with 2 Tl, edges with 4 Tl, and corners with 6 Li and 2 Tl.", "The relaxed crystal is itself among the listed phases, one from Alexandria.", "No moments survive from a start with parallel spins.", "The band gap is indirect, from a point near k = (0, 0.33, 0) to Γ. At their nearest, the two edges' k-points lie 0.28 Å⁻¹ apart. The least direct gap lies at a point near k = (0.08, 0.25, −0.08). Here k is in the reciprocal axes of the conventional cell."], "on_the_method": {"known_error": "On compounds with a large volume per atom in our tests, it missed measured formation enthalpies by 0.06 eV per atom and volumes by 1.7% on average. Its competing phases and elements may have used any of our builds. Put on one zero, their energies agreed within 0.13 meV per atom in nine of ten, but about one magnetic run in fifty ended in another state."}}, "run_times": {"relaxation_and_ground_state": ["The learned potential PET-MAD, first guess at the structure, which DFT may not use (20 atoms): 10 s on 4 vCPUs (Intel Xeon).", "Our DFT code, r²SCAN+rVV10 single point (20 atoms, 18 k-points, spin-polarised): 9 s on 16 vCPUs (Intel Xeon).", "Our DFT code, r²SCAN+rVV10 single point (20 atoms, 12 k-points): 15 s on 4 vCPUs (Intel Xeon).", "Our DFT code, r²SCAN+rVV10 relaxation, 2 runs (20 atoms): 11 s (72 k-points, 2 steps) and 12 s (18 k-points, 5 steps) on 16 vCPUs (Intel Xeon).", "Our DFT code, r²SCAN+rVV10 single point with band energies, 3 runs (20 atoms, 24 k-points): from 9 s (bands at 9 k-points) to 16 s (bands at 53 k-points) on 16 vCPUs (Intel Xeon), summing to 40 s.", "Our DFT code, r²SCAN+rVV10+SOC single point with band energies (20 atoms, 12 k-points, bands at 15 k-points): 23 s on 16 vCPUs (Intel Xeon).", "Together these used 27 vCPU-minutes."]}}